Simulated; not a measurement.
{"formula": "La2Zn17", "space_group": "R-3m", "property": "Seebeck coefficient against doping and temperature", "of": {"carriers": "electrons"}, "method": {"name": "Boltzmann equation at a constant relaxation time, on r²SCAN's bands with spin–orbit coupling", "program": "The DFT code and BoltzTraP2 26.3.1", "known_error": "In our tests on six undoped semimetals at 300 K, it had the wrong sign in four, and missed the measured coefficients by 9 to 177 μV/K. In later tests with the DFT code on ScAs and WSi₂, whose bands overlap by over 1 eV, it had the right signs, and missed their small coefficients by up to 7 μV/K. Our only test on a doped crystal whose bands overlap by over 0.1 eV in r²SCAN was Cu₃SbSe₄, which is really a semiconductor, and there it missed measured coefficients by up to 340 μV/K."}, "notes": ["Each mass is that of one parabolic band with as many electrons and the same conductivity or Seebeck coefficient. Those are of the electrons alone, and count the undoped crystal's own among them.", "The values without an axis are for grains of all orientations side by side.", "While one sign of carrier conducts, the coefficient depends on how the relaxation time changes with energy, and not on its length. The second set of values has scattering in proportion to the density of states, which in doped crystals missed measurements by more, nearly always falling short, and sometimes had the wrong sign. Among undoped semimetals it had the measured sign in CoSi, NbP, NbAs, TaAs and ScAs, but on r²SCAN's bands not in Fe₂VAl.", "Doping only moves the Fermi level in the static crystal's bands, which is crude at 10²¹ per cm³. Phonon drag and polarons are left out, and whether the crystal can be so doped or so heated isn't calculated."], "caution": "Some of these results are doubtful; see the notes after them.", "values": {"seebeck_coefficient_microvolt_per_K": null}, "structure": {"cell": {"a": 9.018, "c": 13.173}, "sites": [["La", "6c", 0, 0, 0.3369], ["Zn", "6c", 0, 0, 0.0978], ["Zn", "9d", 0.5, 0, 0.5], ["Zn", "18f", 0.2886, 0, 0], ["Zn", "18h", 0.1642, 0.8358, 0.4886]], "relaxed_in": "r²SCAN", "starting_structure": "a measured one from the Crystallography Open Database"}, "ground_state": {"method": "r²SCAN", "program": "dft", "energy_above_hull_meV_per_atom": 0, "magnetic_order": "none"}, "notes_on_the_results": {"notes": ["The interpolation misses further points by about 18 meV, which is more than our check allows. So the figures are only a guide, and aren't counted as this crystal's values.", "The undoped crystal's own electrons and holes change the coefficient by 10 μV/K or more up to 10²¹ per cm³ at 300 K, up to 10²¹ at 600 K and up to 10²¹ at 900 K, and the second set's often at heavier doping and lower temperature too. Those values, of which some even have their sign reversed, hang on the overlap, and on giving electrons and holes the same relaxation time. r²SCAN can close a real gap.", "The bands have an overlap of 0.96 eV, against an overlap of 0.79 eV without spin–orbit coupling. A narrow gap or an overlap can change much with the method, and these results with it. r²SCAN puts empty f bands too low and filled ones too high, so these results would be unreliable if the narrow f bands of La lay near a band edge, which this calculation doesn't tell.", "Within 0.3 eV of their bottom, the conduction bands have minima at a point near k = (0, 0.8, 0.45) (6 valleys), at a point near k = (0.5, 0, 0.1) (6 valleys, 0.15 eV higher) and at a point near k = (0.32, 0.07, 0.55) (12 valleys, 0.25 eV higher). Here k is in the reciprocal axes of the conventional cell. Valleys with a barrier of under 15 meV between them count as one.", "BoltzTraP2 interpolated the bands from 642 k-points that symmetry leaves distinct, and misses further points in and around the overlap by about 18 meV.", "If the real crystal has a gap, even HSE06 may leave it too narrow or closed, since the structure was relaxed without one, which can move the bonds that set it.", "The undoped values hang on the overlap, and the coefficient above all on the assumption that electrons and holes have the same relaxation time.", "The highest power factor is sought among the dopings of 10¹⁷ to 10²¹ per cm³ that give the coefficient the carriers' own sign, and leave the Fermi level within 0.5 eV of the overlap. At 300, 600 and 900 K it is still rising at one of those limits. At 300, 600 and 900 K its coefficient is under 100 μV/K in size, so the carriers' own conduction of heat would leave a poor thermoelectric."]}, "run_times": {"this_property": ["r²SCAN+SOC single point with band energies, 6 runs (19 atoms, 175 k-points): from 28 s (bands at 19 k-points) to 99 s (bands at 133 k-points) on 16 vCPUs (AMD EPYC), summing to 7.3 min.", "BoltzTraP2, band interpolation and Boltzmann transport (19 atoms, 17 bands, 642 irreducible k-points): 15 s on 4 vCPUs (AMD EPYC).", "BoltzTraP2, band interpolation and search for valleys (19 atoms, 17 bands, 642 irreducible k-points): 8 s on 4 vCPUs (AMD EPYC).", "Together these used 2.0 vCPU-hours."]}}